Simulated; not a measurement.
{"fragment": "SiH(CH3)3", "formula": "SiC3H10", "covered_by": "CH3*, 6 in the cell, or 5.9 a nm²", "face": "Ru(0001)", "about": "Part of a network of reactions for the thermal atomic layer deposition of Ru on itself. The slab was cut from the crystal at rev-vdW-DF2's lattice (a = 2.711, c = 4.276 Å), and is 6.4 Å thick, with its lowest 50% of atoms held. In rev-vdW-DF2's tests of this slab with Cl, CO and an adatom, a finer k-mesh than the energies' moved an energy of adsorption by up to 0.01 eV (0.5%), a wider cell (where the site was the same) by 0.01 eV (0.6%), and more held layers by 0.07 eV (3.3%), where the percentages are of those energies' mean size.", "method": "Plane-wave PAW DFT in our DFT code. rev-vdW-DF2 made the structures and vibrations, from starts that learned potentials proposed, and r²SCAN+rVV10, optB88-vdW and RPBE are single points on those structures. optB88-vdW is close kin to rev-vdW-DF2, so their agreement shows little. RPBE has no dispersion, so it binds large fragments too weakly, to the slab and to each other. A star marks what is adsorbed. Energies are electronic, with no zero-point energy unless they say so. PET-MAD ran with D3 dispersion. The slab is Ru64, with its lowest 32 atoms held, in a cell of 1.02 nm² by 25 Å, with a dipole correction. Its k-mesh is 2×2 shifted for structures and 3×3 shifted for energies, which are extrapolated from a Gaussian smearing of 0.2 eV. Each energy had a search for lower electronic states. rev-vdW-DF2's also tested for a magnet, and the other methods have spin only where it found one. In a bond or a structure the slab's atoms are marked (s) and the layer's (l), and z is from the slab's highest atom under the layer alone. Atoms count as bonded within 1.22 times the sum of their covalent radii plus 0.1 Å, and hollows of different stacking aren't told apart. Wavenumbers are with the slab held still, so by the reduced mass the stretch of a bond to one of its atoms is too low, by up to about half where that atom is much the lighter. The layer is held still too, so the stretch of a heavy atom's bond to one of its light atoms can be several times too low. The layer's copies are spectators, and whatever the equation names is added to them. Every structure has that same count, which stay whole on the slab but are arranged anew, and its energy is taken against the layer alone, as its own search arranged it, which needn't be the lowest way. What is added can squeeze the spectators into the rest of a small cell, which can cost more than on a wide face at this coverage. Only a metal atom that is added, bare or in a complex, may bond to spectators, and not if one of its ligands is their like. Any other bond to one counts as another species, and so as another step. Whether such a layer would form, or last at a process's temperature, isn't tested here.", "the_layer_alone_in_rev-vdW-DF2": {"copies_by_their_bonds": {"C to 3 Ru": 4, "C to 2 Ru": 2}}, "known_errors": ["Against 9 binding energies of H, O and small molecules on Ru, Rh and Ir, derived from measurements, the mean absolute error was 0.33 eV (29% of the mean size) in rev-vdW-DF2, 0.49 (43%) in r²SCAN+rVV10, 0.33 (29%) in optB88-vdW and 0.29 (25%) in RPBE. In rev-vdW-DF2, all of them were too strong. RPBE's error is mostly that of NH₃ and two alkanes, which it binds too weakly or not at all. In rev-vdW-DF2, 7 differences between them of over 0.2 eV (0.61 on average) were 25% off, and 100% had the right sign. So rev-vdW-DF2 missed our pass mark (0.2 eV and 25%, with differences under 50% off and 85% right in sign). Trends between faces are barely tested. No measured case had a halogen, a precursor or a large ligand, or was on Mo or a compound.", "That check is of clean faces. Among spectators only two values were checked, water's binding among O on Ru and CO's barrier to burning among O on Rh (with 0.44 of a layer, against the measured 0.5), and the mean absolute error was 0.18 eV (20% of the mean size) in rev-vdW-DF2, 0.33 (37%) in r²SCAN+rVV10, 0.18 (21%) in optB88-vdW and 0.27 (30%) in RPBE. These are too few for a pass.", "A lower arrangement may exist. A fragment that is no step's reactant has seldom had such a start.", "Of 161 random states and tops on covered faces, a search twice as long from another seed found one lower by over 0.1 eV for 29 (18%), by 1.12 eV at most, and only a higher one for 25. It found one for 1 of the 2 that had none.", "In 14 random cases with no spin in the narrower cells, VASP's r²SCAN+rVV10 gave the saddles' heights over their two ends within 0.008 eV of this program's on average (1.0% of their mean size), and 0.04 eV at worst."], "search": "The learned potential PET-MAD relaxed 56 starts, and then 48 changes to the lowest. The starts brought the free molecule down onto the layer or into a hole in it, or took its poses from the clean face, so a lower form may lie behind a barrier. Another learned potential relaxed the lowest again. DFT relaxed 6 of the proposed structures.", "reaction": "SiH(CH3)3(g) → SiH(CH3)3*", "its_energy_eV": {"covered": {"rev-vdW-DF2": -0.51, "r²SCAN+rVV10": -0.53, "optB88-vdW": -0.75, "RPBE": 0.4, "range": "1.15 eV, 210% of their mean size (0.24 eV without RPBE)", "signs": "differ, but only by RPBE's"}}, "in_rev-vdW-DF2": {"bonded": "no bond to the slab", "bonds_to_the_slab_Å": "none, and the nearest contact is 2.04 Å", "own_bonds_Å": {"C1–Si5": 1.87, "Si5–H6": 1.56, "Si5–C7": 1.88, "Si5–C11": 1.88}, "bader_charge_e": 0.04, "bader_charges_e": {"C1": -0.73, "Si5": 2.71, "C7": -0.71, "C11": -0.72}, "work_function_eV": {"the_layer_alone": 3.84, "with_it": 3.66}, "wavenumbers_cm-1": "47 60 60 74 103 126 144 163 201 213 220 260 576 585 613 666 686 698 787 791 831 837 842 1235 1237 1247 1394 1398 1404 1408 1413 1421 1773 2937 2939 2940 3006 3007 3011 3031 3034 3035", "to_the_nearest_spectators_Å": ["H3–H(l) 2.05", "H14–H(l) 2.16", "H10–H(l) 2.18"], "structure_Å": "C1 0.00 0.00 4.12; H2 0.11 0.02 5.22; H3 0.96 0.31 3.68; H4 -0.75 0.75 3.84; Si5 -0.49 -1.73 3.60; H6 -0.58 -1.79 2.04; C7 -2.16 -2.17 4.35; H8 -2.01 -2.30 5.43; H9 -2.56 -3.12 3.96; H10 -2.91 -1.39 4.20; C11 0.77 -2.97 4.22; H12 0.90 -2.79 5.30; H13 1.76 -2.86 3.75; H14 0.43 -4.01 4.10; H(l) 2.66 0.47 2.54; H(l) 0.90 -4.50 2.05; H(l) -3.25 -1.09 2.07"}, "notes": ["So that value says nothing of the layer's effect, and isn't given."], "doubts": ["Some of these results are doubtful; see the notes after them."], "notes_on_the_results": {"doubts": ["In rev-vdW-DF2 1 of 6 starts of SiH(CH3)3* didn't stay as they were. The lowest of those became Si(CH3)3* + H*, 0.35 eV below the given state, which may be short-lived."]}, "run_times": ["a search for a fragment's layers with the learned potential PET-MAD (120 atoms): 2,572 s on 16 vCPUs (AMD EPYC).", "anneals by molecular dynamics, and relaxations with a learned potential, and not DFT (88 atoms): 100 s on one shared H100.", "relaxations with a learned potential, and not DFT, 2 runs (88 to 102 atoms): 2 s each on one shared H100.", "rev-vdW-DF2 relaxation of a slab in our DFT code, 10 runs (88 to 102 atoms): 51 to 632 s each on 16 vCPUs (AMD EPYC, Intel Xeon).", "rev-vdW-DF2 single point on a slab in our DFT code, with a search for lower electronic states, 4 runs (88 to 102 atoms): 25 to 447 s each on 16 vCPUs (AMD EPYC, Intel Xeon).", "a search for a fragment's poses with the learned potential PET-MAD (78 atoms): 871 s on 16 vCPUs (Intel Xeon).", "a search for a fragment's poses among spectators with the learned potential PET-MAD (102 atoms): 583 s on 16 vCPUs (Intel Xeon).", "r²SCAN+rVV10 single point on a slab in our DFT code, with a search for lower electronic states, 2 runs (88 to 102 atoms): 154 to 336 s each on 16 vCPUs (AMD EPYC, Intel Xeon).", "optB88-vdW single point on a slab in our DFT code, with a search for lower electronic states, 2 runs (88 to 102 atoms): 70 to 76 s each on 16 vCPUs (AMD EPYC).", "RPBE single point on a slab in our DFT code, with a search for lower electronic states, 2 runs (88 to 102 atoms): 59 to 72 s each on 16 vCPUs (AMD EPYC).", "rev-vdW-DF2 force constants of an adsorbate by finite differences in our DFT code, 3 runs (102 atoms): 412 to 709 s each on 16 vCPUs (AMD EPYC)."]}